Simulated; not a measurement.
{"material": "amorphous Ti₀.₇Zr₀.₃O₂ on 4H-SiC", "family": "amorphous insulators on GaN and silicon carbide", "design": {"channel": "4H-SiC", "host": "Ti", "guest": "Zr", "share": 0.3, "nitrogen": 0}, "what": "one periodic stack of amorphous Ti₀.₇Zr₀.₃O₂ and 4H-SiC(0001), with two interfaces", "formula": "Ti23Zr10C120H24O78Si120", "method": "Quenched from the melt with the learned potential PET-MAD, and partly relaxed in r²SCAN with the channel's inner planes held. The barriers use this stack's line-up, HSE06 edges for the channel, and dielectric-dependent PBE0 edges for the vibrating glass. The channel is two mirrored halves, whose backs are capped with hydrogen and face each other across a gap.", "check_against_measurements": {"summary": "Barriers for holes were compared with 18 photoemission values from three groups, mostly of simple oxides on GaN. A change of insulator within one group's values was 0.63 eV off, against 1.03 eV for predicting no change, but among the metal oxides alone it was hardly better than predicting no change. Barriers for electrons failed the same check (1.6 eV off, no better than no change), and oxynitrides, the interface's own dipole and the other properties are unchecked.", "properties": {"barrier for holes": {"bar": "missed, with an error in a change of 0.63 eV, where 0.5 was allowed and predicting no change gives 1.03", "least_change_taken_as_resolved": "0.65 eV"}}, "failed": {"barrier for electrons": "an error in a change of 1.63 eV, against a bar of 0.50 and 1.60 for predicting no change"}}, "known_limit": "Against 12 measured cases on GaN and SiC, ten of this method's conduction edges were within about 0.8 eV, as often high as low. MgO's was about 3 eV too low, and that of an oxide of Al and Ti 1.5 eV too high. So a change in the barrier for electrons between insulators was no better than predicting none.", "caveats": ["By our own rule, a cell is partly crystallised if its cations' strongest Bragg peak is over half a perfect crystal's. Glassy ones have 0.15 to 0.4 of it, and some lie between.", "The hybrid's gaps of these glasses can miss those of real films by about 2 eV either way. Silica's is 9.9 eV against a measured 8.9 (Afanas'ev and Stesmans, 2000), and MgO's barriers on GaN are 2.3 eV for holes and 0.1 for electrons, against a measured 1.2 and 2.8 (Supardan and colleagues, 2019)."], "quench_ps": 13.8, "partly_crystallised": false, "strongest_bragg_peak_of_the_cations": 0.284, "barriers_ev": {"electrons": -0.487, "holes": 1.958}, "r2scan_gap_at_one_k_point_ev": 1.638, "largest_force_left_ev_angstrom": 0.172, "structure_from_learned_potential": {"lattice_angstrom": [[9.228, 5.328, 0.0], [-9.228, 5.328, 0.0], [0.0, 0.0, 44.623]], "sites_fractional": [["Si", 0.999, 0.5071, 0.615], ["Si", 0.1691, 0.8393, 0.6126], ["Si", 0.0015, 0.0042, 0.6135], ["Si", 0.1672, 0.3344, 0.6142], ["Si", 0.3287, 0.6665, 0.6145], ["Si", 0.3323, 0.1677, 0.6131], ["Si", 0.4969, 0.4987, 0.6135], ["Si", 0.6674, 0.8334, 0.6134], ["Si", 0.5, 0.0048, 0.6143], ["Si", 0.671, 0.3402, 0.6152], ["Si", 0.8314, 0.6704, 0.6152], ["Si", 0.8376, 0.1684, 0.616], ["C", 0.1653, 0.67, 0.5996], ["C", 0.3343, 0.0032, 0.599], ["C", 0.1672, 0.1691, 0.5991], ["C", 0.3318, 0.502, 0.6], ["C", 0.4989, 0.8349, 0.6014], ["C", 0.5014, 0.3336, 0.6001], ["C", 0.665, 0.6661, 0.5998], ["C", 0.8335, 0.0021, 0.6], ["C", 0.6706, 0.1708, 0.6017], ["C", 0.8342, 0.5055, 0.6002], ["C", 0.9996, 0.8358, 0.6006], ["C", 0.0006, 0.3383, 0.6016], ["Si", 0.1661, 0.6668, 0.5576], ["Si", 0.3335, 0.0006, 0.5572], ["Si", 0.1667, 0.1671, 0.5574], ["Si", 0.3329, 0.5003, 0.5578], ["Si", 0.4996, 0.8334, 0.5582], ["Si", 0.5005, 0.3333, 0.5578], ["Si", 0.6665, 0.6662, 0.5577], ["Si", 0.8334, 0.0007, 0.5578], ["Si", 0.6678, 0.1676, 0.5585], ["Si", 0.8335, 0.501, 0.558], ["Si", 0.9996, 0.8334, 0.5579], ["Si", 0.9998, 0.3343, 0.5584], ["C", 0.1667, 0.5, 0.5437], ["C", 0.3333, 0.8333, 0.5437], ["C", 0.1667, 1.0, 0.5437], ["C", 0.3333, 0.3333, 0.5437], ["C", 0.5, 0.6667, 0.5437], ["C", 0.5, 0.1667, 0.5437], ["C", 0.6667, 0.5, 0.5437], ["C", 0.8333, 0.8333, 0.5437], ["C", 0.6667, 1.0, 0.5437], ["C", 0.8333, 0.3333, 0.5437], ["C", 0.0, 0.6667, 0.5437], ["C", 0.0, 0.1667, 0.5437], ["Si", 0.1667, 0.5, 0.5013], ["Si", 0.3333, 0.8333, 0.5013], ["Si", 0.1667, 1.0, 0.5013], ["Si", 0.3333, 0.3333, 0.5013], ["Si", 0.5, 0.6667, 0.5013], ["Si", 0.5, 0.1667, 0.5013], ["Si", 0.6667, 0.5, 0.5013], ["Si", 0.8333, 0.8333, 0.5013], ["Si", 0.6667, 1.0, 0.5013], ["Si", 0.8333, 0.3333, 0.5013], ["Si", 0.0, 0.6667, 0.5013], ["Si", 0.0, 0.1667, 0.5013], ["C", 0.1667, 0.6667, 0.4871], ["C", 0.3333, 0.0, 0.4871], ["C", 0.1667, 0.1667, 0.4871], ["C", 0.3333, 0.5, 0.4871], ["C", 0.5, 0.8333, 0.4871], ["C", 0.5, 0.3333, 0.4871], ["C", 0.6667, 0.6667, 0.4871], ["C", 0.8333, 0.0, 0.4871], ["C", 0.6667, 0.1667, 0.4871], ["C", 0.8333, 0.5, 0.4871], ["C", 0.0, 0.8333, 0.4871], ["C", 0.0, 0.3333, 0.4871], ["Si", 0.1667, 0.6667, 0.4448], ["Si", 0.3333, 0.0, 0.4448], ["Si", 0.1667, 0.1667, 0.4448], ["Si", 0.3333, 0.5, 0.4448], ["Si", 0.5, 0.8333, 0.4448], ["Si", 0.5, 0.3333, 0.4448], ["Si", 0.6667, 0.6667, 0.4448], ["Si", 0.8333, 0.0, 0.4448], ["Si", 0.6667, 0.1667, 0.4448], ["Si", 0.8333, 0.5, 0.4448], ["Si", 0.0, 0.8333, 0.4448], ["Si", 0.0, 0.3333, 0.4448], ["C", 1.0, 0.5, 0.4309], ["C", 0.1667, 0.8333, 0.4309], ["C", 0.0, 0.0, 0.4309], ["C", 0.1667, 0.3333, 0.4309], ["C", 0.3333, 0.6667, 0.4309], ["C", 0.3333, 0.1667, 0.4309], ["C", 0.5, 0.5, 0.4309], ["C", 0.6667, 0.8333, 0.4309], ["C", 0.5, 1.0, 0.4309], ["C", 0.6667, 0.3333, 0.4309], ["C", 0.8333, 0.6667, 0.4309], ["C", 0.8333, 0.1667, 0.4309], ["Si", 1.0, 0.5, 0.3884], ["Si", 0.1667, 0.8333, 0.3884], ["Si", 0.0, 0.0, 0.3884], ["Si", 0.1667, 0.3333, 0.3884], ["Si", 0.3333, 0.6667, 0.3884], ["Si", 0.3333, 0.1667, 0.3884], ["Si", 0.5, 0.5, 0.3884], ["Si", 0.6667, 0.8333, 0.3884], ["Si", 0.5, 1.0, 0.3884], ["Si", 0.6667, 0.3333, 0.3884], ["Si", 0.8333, 0.6667, 0.3884], ["Si", 0.8333, 0.1667, 0.3884], ["C", 0.1667, 0.6667, 0.3743], ["C", 0.3333, 0.0, 0.3743], ["C", 0.1667, 0.1667, 0.3743], ["C", 0.3333, 0.5, 0.3743], ["C", 0.5, 0.8333, 0.3743], ["C", 0.5, 0.3333, 0.3743], ["C", 0.6667, 0.6667, 0.3743], ["C", 0.8333, 0.0, 0.3743], ["C", 0.6667, 0.1667, 0.3743], ["C", 0.8333, 0.5, 0.3743], ["C", 0.0, 0.8333, 0.3743], ["C", 0.0, 0.3333, 0.3743], ["H", 0.1667, 0.6667, 0.3503], ["H", 0.3333, 0.0, 0.3503], ["H", 0.1667, 0.1667, 0.3503], ["H", 0.3333, 0.5, 0.3503], ["H", 0.5, 0.8333, 0.3503], ["H", 0.5, 0.3333, 0.3503], ["H", 0.6667, 0.6667, 0.3503], ["H", 0.8333, 0.0, 0.3503], ["H", 0.6667, 0.1667, 0.3503], ["H", 0.8333, 0.5, 0.3503], ["H", 0.0, 0.8333, 0.3503], ["H", 0.0, 0.3333, 0.3503], ["Si", 0.0003, 0.5005, 0.9988], ["Si", 0.1652, 0.8326, 0.9982], ["Si", 0.0016, 0.9988, 0.9986], ["Si", 0.1643, 0.3355, 0.9989], ["Si", 0.332, 0.6689, 0.9999], ["Si", 0.3371, 0.1708, 0.9988], ["Si", 0.5001, 0.5011, 0.0002], ["Si", 0.6666, 0.834, 0.0003], ["Si", 0.5024, 0.0021, 0.0005], ["Si", 0.6688, 0.3373, 0.9994], ["Si", 0.8344, 0.6669, 0.999], ["Si", 0.8349, 0.1679, 0.0004], ["C", 0.1651, 0.6673, 0.0136], ["C", 0.3324, 0.0004, 0.0128], ["C", 0.1677, 0.1686, 0.0126], ["C", 0.3326, 0.5016, 0.0134], ["C", 0.4995, 0.834, 0.0142], ["C", 0.5017, 0.3351, 0.0143], ["C", 0.6681, 0.6673, 0.014], ["C", 0.8352, 0.0008, 0.0136], ["C", 0.6681, 0.1693, 0.0139], ["C", 0.8356, 0.5018, 0.0137], ["C", 0.0006, 0.833, 0.0136], ["C", 0.9998, 0.3356, 0.0144], ["Si", 0.1659, 0.6667, 0.056], ["Si", 0.3326, 0.9999, 0.0558], ["Si", 0.1668, 0.167, 0.0556], ["Si", 0.333, 0.5001, 0.056], ["Si", 0.4997, 0.8332, 0.0564], ["Si", 0.5003, 0.3336, 0.0563], ["Si", 0.6672, 0.6666, 0.0562], ["Si", 0.834, 0.0001, 0.0561], ["Si", 0.667, 0.1674, 0.0563], ["Si", 0.8339, 0.5004, 0.056], ["Si", 0.0002, 0.8331, 0.0559], ["Si", 0.0, 0.3341, 0.0563], ["C", 0.1667, 0.5, 0.0704], ["C", 0.3333, 0.8333, 0.0704], ["C", 0.1667, 1.0, 0.0704], ["C", 0.3333, 0.3333, 0.0704], ["C", 0.5, 0.6667, 0.0704], ["C", 0.5, 0.1667, 0.0704], ["C", 0.6667, 0.5, 0.0704], ["C", 0.8333, 0.8333, 0.0704], ["C", 0.6667, 1.0, 0.0704], ["C", 0.8333, 0.3333, 0.0704], ["C", 0.0, 0.6667, 0.0704], ["C", 0.0, 0.1667, 0.0704], ["Si", 0.1667, 0.5, 0.1128], ["Si", 0.3333, 0.8333, 0.1128], ["Si", 0.1667, 1.0, 0.1128], ["Si", 0.3333, 0.3333, 0.1128], ["Si", 0.5, 0.6667, 0.1128], ["Si", 0.5, 0.1667, 0.1128], ["Si", 0.6667, 0.5, 0.1128], ["Si", 0.8333, 0.8333, 0.1128], ["Si", 0.6667, 1.0, 0.1128], ["Si", 0.8333, 0.3333, 0.1128], ["Si", 0.0, 0.6667, 0.1128], ["Si", 0.0, 0.1667, 0.1128], ["C", 0.1667, 0.6667, 0.127], ["C", 0.3333, 0.0, 0.127], ["C", 0.1667, 0.1667, 0.127], ["C", 0.3333, 0.5, 0.127], ["C", 0.5, 0.8333, 0.127], ["C", 0.5, 0.3333, 0.127], ["C", 0.6667, 0.6667, 0.127], ["C", 0.8333, 0.0, 0.127], ["C", 0.6667, 0.1667, 0.127], ["C", 0.8333, 0.5, 0.127], ["C", 0.0, 0.8333, 0.127], ["C", 0.0, 0.3333, 0.127], ["Si", 0.1667, 0.6667, 0.1693], ["Si", 0.3333, 0.0, 0.1693], ["Si", 0.1667, 0.1667, 0.1693], ["Si", 0.3333, 0.5, 0.1693], ["Si", 0.5, 0.8333, 0.1693], ["Si", 0.5, 0.3333, 0.1693], ["Si", 0.6667, 0.6667, 0.1693], ["Si", 0.8333, 0.0, 0.1693], ["Si", 0.6667, 0.1667, 0.1693], ["Si", 0.8333, 0.5, 0.1693], ["Si", 0.0, 0.8333, 0.1693], ["Si", 0.0, 0.3333, 0.1693], ["C", 1.0, 0.5, 0.1833], ["C", 0.1667, 0.8333, 0.1833], ["C", 0.0, 0.0, 0.1833], ["C", 0.1667, 0.3333, 0.1833], ["C", 0.3333, 0.6667, 0.1833], ["C", 0.3333, 0.1667, 0.1833], ["C", 0.5, 0.5, 0.1833], ["C", 0.6667, 0.8333, 0.1833], ["C", 0.5, 1.0, 0.1833], ["C", 0.6667, 0.3333, 0.1833], ["C", 0.8333, 0.6667, 0.1833], ["C", 0.8333, 0.1667, 0.1833], ["Si", 1.0, 0.5, 0.2257], ["Si", 0.1667, 0.8333, 0.2257], ["Si", 0.0, 0.0, 0.2257], ["Si", 0.1667, 0.3333, 0.2257], ["Si", 0.3333, 0.6667, 0.2257], ["Si", 0.3333, 0.1667, 0.2257], ["Si", 0.5, 0.5, 0.2257], ["Si", 0.6667, 0.8333, 0.2257], ["Si", 0.5, 1.0, 0.2257], ["Si", 0.6667, 0.3333, 0.2257], ["Si", 0.8333, 0.6667, 0.2257], ["Si", 0.8333, 0.1667, 0.2257], ["C", 0.1667, 0.6667, 0.2398], ["C", 0.3333, 0.0, 0.2398], ["C", 0.1667, 0.1667, 0.2398], ["C", 0.3333, 0.5, 0.2398], ["C", 0.5, 0.8333, 0.2398], ["C", 0.5, 0.3333, 0.2398], ["C", 0.6667, 0.6667, 0.2398], ["C", 0.8333, 0.0, 0.2398], ["C", 0.6667, 0.1667, 0.2398], ["C", 0.8333, 0.5, 0.2398], ["C", 0.0, 0.8333, 0.2398], ["C", 0.0, 0.3333, 0.2398], ["H", 0.1667, 0.6667, 0.2638], ["H", 0.3333, 0.0, 0.2638], ["H", 0.1667, 0.1667, 0.2638], ["H", 0.3333, 0.5, 0.2638], ["H", 0.5, 0.8333, 0.2638], ["H", 0.5, 0.3333, 0.2638], ["H", 0.6667, 0.6667, 0.2638], ["H", 0.8333, 0.0, 0.2638], ["H", 0.6667, 0.1667, 0.2638], ["H", 0.8333, 0.5, 0.2638], ["H", 0.0, 0.8333, 0.2638], ["H", 0.0, 0.3333, 0.2638], ["O", 0.5001, 0.083, 0.8569], ["O", 0.0261, 0.6785, 0.9125], ["O", 0.5305, 0.2111, 0.9115], ["O", 0.9695, 0.4936, 0.8474], ["Ti", 0.3203, 0.5033, 0.8893], ["O", 0.8369, 0.6644, 0.9619], ["Ti", 0.7914, 0.6474, 0.7773], ["Zr", 0.873, 0.9799, 0.7468], ["O", 0.2971, 0.6571, 0.6508], ["O", 0.6284, 0.5633, 0.7566], ["O", 0.8261, 0.1833, 0.838], ["Ti", 0.9771, 0.1255, 0.6777], ["O", 0.8693, 0.9183, 0.7006], ["O", 0.0063, 0.0156, 0.6501], ["O", 0.0525, 0.1253, 0.7642], ["Zr", 0.6997, 0.2425, 0.877], ["Ti", 0.5741, 0.9071, 0.7842], ["O", 0.2473, 0.0013, 0.7291], ["O", 0.6805, 0.313, 0.8308], ["Zr", 0.7338, 0.2143, 0.7393], ["O", 0.6192, 0.0255, 0.8986], ["Ti", 0.1122, 0.161, 0.8837], ["O", 0.4046, 0.4726, 0.7055], ["O", 0.3843, 0.6428, 0.8537], ["O", 0.2365, 0.7884, 0.8565], ["O", 0.3743, 0.1232, 0.7955], ["Ti", 0.466, 0.3378, 0.935], ["O", 0.638, 0.1251, 0.7831], ["O", 0.3321, 0.3096, 0.7517], ["O", 0.2285, 0.5217, 0.7441], ["Ti", 0.3675, 0.1643, 0.756], ["O", 0.3159, 0.676, 0.9632], ["O", 0.4709, 0.6955, 0.7943], ["O", 0.6592, 0.8271, 0.9643], ["Zr", 0.9156, 0.3789, 0.8089], ["O", 0.5752, 0.7638, 0.7038], ["O", 0.1547, 0.2214, 0.7002], ["O", 0.6938, 0.5652, 0.6994], ["O", 0.441, 0.2617, 0.698], ["Ti", 0.7194, 0.7527, 0.6825], ["O", 0.1843, 0.8489, 0.6502], ["O", 0.345, 0.8537, 0.9114], ["O", 0.356, 0.1878, 0.9624], ["O", 0.5575, 0.5216, 0.8475], ["O", 0.9303, 0.8079, 0.7528], ["Ti", 0.5418, 0.6681, 0.8319], ["Ti", 0.5025, 0.8738, 0.7178], ["O", 0.9866, 0.0481, 0.8524], ["Ti", 0.0972, 0.805, 0.7351], ["O", 0.0016, 0.191, 0.9091], ["Ti", 0.3368, 0.3397, 0.6753], ["Ti", 0.4959, 0.0338, 0.9253], ["O", 0.8453, 0.1748, 0.9638], ["O", 0.7772, 0.9559, 0.7926], ["O", 0.9135, 0.1693, 0.7179], ["O", 0.421, 0.8301, 0.7553], ["Zr", 0.4444, 0.8639, 0.8661], ["O", 0.6491, 0.8607, 0.8488], ["Ti", 0.0561, 0.6652, 0.8689], ["Ti", 0.1731, 0.7002, 0.6723], ["O", 0.8452, 0.8112, 0.9132], ["Zr", 0.1236, 0.3028, 0.7398], ["O", 0.6801, 0.9817, 0.7436], ["Ti", 0.2614, 0.6349, 0.7752], ["Ti", 0.0184, 0.8776, 0.9307], ["O", 0.4757, 0.4795, 0.6496], ["Ti", 0.8251, 0.0125, 0.834], ["Zr", 0.8195, 0.4935, 0.9302], ["O", 0.6779, 0.8257, 0.6497], ["O", 0.8508, 0.3286, 0.9139], ["O", 0.4995, 0.5011, 0.9636], ["O", 0.2111, 0.3387, 0.8651], ["O", 0.5136, 0.0084, 0.9641], ["O", 0.1443, 0.3391, 0.9627], ["O", 0.3261, 0.1631, 0.65], ["O", 0.491, 0.6623, 0.9051], ["O", 0.1573, 0.8212, 0.9608], ["Ti", 0.9842, 0.2984, 0.9385], ["O", 0.3407, 0.3557, 0.9118], ["O", 0.861, 0.1652, 0.6527], ["O", 0.0077, 0.9844, 0.9624], ["O", 0.5588, 0.0698, 0.7084], ["O", 0.3196, 0.829, 0.6987], ["O", 0.8393, 0.5217, 0.7951], ["O", 0.8041, 0.382, 0.709], ["O", 0.9181, 0.3087, 0.7651], ["Zr", 0.755, 0.5385, 0.8414], ["O", 0.5615, 0.2756, 0.7473], ["O", 0.1359, 0.0176, 0.9047], ["O", 0.824, 0.6732, 0.6521], ["O", 0.1326, 0.506, 0.8005], ["O", 0.4735, 0.9235, 0.8162], ["O", 0.6367, 0.5009, 0.9203], ["O", 0.489, 0.0177, 0.6503], ["O", 0.1689, 0.3188, 0.6507], ["O", 0.1872, 0.5438, 0.9077], ["O", 0.9375, 0.7198, 0.8541], ["Ti", 0.5301, 0.4345, 0.7255], ["O", 0.7565, 0.4513, 0.8821], ["Zr", 0.3873, 0.0544, 0.6834], ["Zr", 0.6486, 0.6919, 0.9324], ["Ti", 0.8154, 0.5012, 0.6799], ["O", 0.0001, 0.4987, 0.9609], ["O", 0.0269, 0.6813, 0.7018], ["O", 0.9983, 0.5341, 0.6523], ["O", 0.6759, 0.3522, 0.9629], ["Ti", 0.204, 0.692, 0.9346], ["Ti", 0.5238, 0.1269, 0.8156], ["O", 0.6936, 0.3657, 0.6517], ["O", 0.7381, 0.697, 0.8108], ["O", 0.1458, 0.7223, 0.7625]]}, "structure_after_r2scan": {"lattice_angstrom": [[9.228, 5.328, 0.0], [-9.228, 5.328, 0.0], [0.0, 0.0, 44.623]], "sites_fractional": [["Si", 0.9988, 0.5039, 0.6143], ["Si", 0.1692, 0.8368, 0.613], ["Si", 0.999, 0.001, 0.6142], ["Si", 0.1667, 0.332, 0.6146], ["Si", 0.3285, 0.6637, 0.6146], ["Si", 0.3326, 0.1641, 0.6129], ["Si", 0.497, 0.4961, 0.6142], ["Si", 0.6683, 0.8307, 0.6146], ["Si", 0.5009, 0.0012, 0.6136], ["Si", 0.6701, 0.3356, 0.6143], ["Si", 0.8304, 0.6655, 0.6152], ["Si", 0.8365, 0.1669, 0.6148], ["C", 0.1655, 0.6682, 0.5997], ["C", 0.3343, 0.0001, 0.599], ["C", 0.1663, 0.1664, 0.5998], ["C", 0.3318, 0.4991, 0.6006], ["C", 0.4995, 0.8316, 0.6016], ["C", 0.5008, 0.3317, 0.6002], ["C", 0.6644, 0.6633, 0.6003], ["C", 0.8326, 0.9996, 0.6], ["C", 0.6696, 0.1677, 0.6009], ["C", 0.8338, 0.502, 0.5999], ["C", 0.9993, 0.8335, 0.6013], ["C", 0.0015, 0.3366, 0.6012], ["Si", 0.1662, 0.6667, 0.5576], ["Si", 0.3333, 0.9999, 0.5572], ["Si", 0.1664, 0.1666, 0.5577], ["Si", 0.3329, 0.4997, 0.558], ["Si", 0.4999, 0.8326, 0.5583], ["Si", 0.5005, 0.3331, 0.5578], ["Si", 0.6661, 0.6656, 0.558], ["Si", 0.833, 0.9999, 0.5579], ["Si", 0.6676, 0.1669, 0.5581], ["Si", 0.8334, 0.5005, 0.5577], ["Si", 0.9995, 0.8331, 0.5581], ["Si", 0.0004, 0.3341, 0.5582], ["C", 0.1667, 0.5, 0.5437], ["C", 0.3333, 0.8333, 0.5437], ["C", 0.1667, 1.0, 0.5437], ["C", 0.3333, 0.3333, 0.5437], ["C", 0.5, 0.6667, 0.5437], ["C", 0.5, 0.1667, 0.5437], ["C", 0.6667, 0.5, 0.5437], ["C", 0.8333, 0.8333, 0.5437], ["C", 0.6667, 1.0, 0.5437], ["C", 0.8333, 0.3333, 0.5437], ["C", 0.0, 0.6667, 0.5437], ["C", 0.0, 0.1667, 0.5437], ["Si", 0.1667, 0.5, 0.5013], ["Si", 0.3333, 0.8333, 0.5013], ["Si", 0.1667, 1.0, 0.5013], ["Si", 0.3333, 0.3333, 0.5013], ["Si", 0.5, 0.6667, 0.5013], ["Si", 0.5, 0.1667, 0.5013], ["Si", 0.6667, 0.5, 0.5013], ["Si", 0.8333, 0.8333, 0.5013], ["Si", 0.6667, 1.0, 0.5013], ["Si", 0.8333, 0.3333, 0.5013], ["Si", 0.0, 0.6667, 0.5013], ["Si", 0.0, 0.1667, 0.5013], ["C", 0.1667, 0.6667, 0.4871], ["C", 0.3333, 0.0, 0.4871], ["C", 0.1667, 0.1667, 0.4871], ["C", 0.3333, 0.5, 0.4871], ["C", 0.5, 0.8333, 0.4871], ["C", 0.5, 0.3333, 0.4871], ["C", 0.6667, 0.6667, 0.4871], ["C", 0.8333, 0.0, 0.4871], ["C", 0.6667, 0.1667, 0.4871], ["C", 0.8333, 0.5, 0.4871], ["C", 0.0, 0.8333, 0.4871], ["C", 0.0, 0.3333, 0.4871], ["Si", 0.1667, 0.6667, 0.4448], ["Si", 0.3333, 0.0, 0.4448], ["Si", 0.1667, 0.1667, 0.4448], ["Si", 0.3333, 0.5, 0.4448], ["Si", 0.5, 0.8333, 0.4448], ["Si", 0.5, 0.3333, 0.4448], ["Si", 0.6667, 0.6667, 0.4448], ["Si", 0.8333, 0.0, 0.4448], ["Si", 0.6667, 0.1667, 0.4448], ["Si", 0.8333, 0.5, 0.4448], ["Si", 0.0, 0.8333, 0.4448], ["Si", 0.0, 0.3333, 0.4448], ["C", 1.0, 0.5, 0.4309], ["C", 0.1667, 0.8333, 0.4309], ["C", 0.0, 0.0, 0.4309], ["C", 0.1667, 0.3333, 0.4309], ["C", 0.3333, 0.6667, 0.4309], ["C", 0.3333, 0.1667, 0.4309], ["C", 0.5, 0.5, 0.4309], ["C", 0.6667, 0.8333, 0.4309], ["C", 0.5, 1.0, 0.4309], ["C", 0.6667, 0.3333, 0.4309], ["C", 0.8333, 0.6667, 0.4309], ["C", 0.8333, 0.1667, 0.4309], ["Si", 1.0, 0.5, 0.3884], ["Si", 0.1667, 0.8333, 0.3884], ["Si", 0.0, 0.0, 0.3884], ["Si", 0.1667, 0.3333, 0.3884], ["Si", 0.3333, 0.6667, 0.3884], ["Si", 0.3333, 0.1667, 0.3884], ["Si", 0.5, 0.5, 0.3884], ["Si", 0.6667, 0.8333, 0.3884], ["Si", 0.5, 1.0, 0.3884], ["Si", 0.6667, 0.3333, 0.3884], ["Si", 0.8333, 0.6667, 0.3884], ["Si", 0.8333, 0.1667, 0.3884], ["C", 0.1667, 0.6667, 0.3743], ["C", 0.3333, 0.0, 0.3743], ["C", 0.1667, 0.1667, 0.3743], ["C", 0.3333, 0.5, 0.3743], ["C", 0.5, 0.8333, 0.3743], ["C", 0.5, 0.3333, 0.3743], ["C", 0.6667, 0.6667, 0.3743], ["C", 0.8333, 0.0, 0.3743], ["C", 0.6667, 0.1667, 0.3743], ["C", 0.8333, 0.5, 0.3743], ["C", 0.0, 0.8333, 0.3743], ["C", 0.0, 0.3333, 0.3743], ["H", 0.1667, 0.6667, 0.3503], ["H", 0.3333, 0.0, 0.3503], ["H", 0.1667, 0.1667, 0.3503], ["H", 0.3333, 0.5, 0.3503], ["H", 0.5, 0.8333, 0.3503], ["H", 0.5, 0.3333, 0.3503], ["H", 0.6667, 0.6667, 0.3503], ["H", 0.8333, 0.0, 0.3503], ["H", 0.6667, 0.1667, 0.3503], ["H", 0.8333, 0.5, 0.3503], ["H", 0.0, 0.8333, 0.3503], ["H", 0.0, 0.3333, 0.3503], ["Si", 0.9996, 0.4986, 0.9994], ["Si", 0.1644, 0.8306, 0.9988], ["Si", 0.0002, 0.9966, 0.9994], ["Si", 0.1628, 0.3326, 0.999], ["Si", 0.331, 0.6666, 0.0006], ["Si", 0.3359, 0.1701, 0.9994], ["Si", 0.5004, 0.5009, 0.0006], ["Si", 0.6656, 0.832, 0.0003], ["Si", 0.5009, 0.0005, 0.001], ["Si", 0.6667, 0.3357, 0.9999], ["Si", 0.8353, 0.6661, 0.9992], ["Si", 0.8337, 0.1661, 0.0009], ["C", 0.1646, 0.6658, 0.014], ["C", 0.3317, 0.9995, 0.0129], ["C", 0.1665, 0.1667, 0.0128], ["C", 0.3317, 0.4993, 0.0133], ["C", 0.499, 0.8327, 0.0142], ["C", 0.5007, 0.3345, 0.0145], ["C", 0.6685, 0.6666, 0.014], ["C", 0.8338, 0.9989, 0.0136], ["C", 0.667, 0.1681, 0.0139], ["C", 0.8345, 0.5, 0.0136], ["C", 0.0004, 0.8318, 0.0139], ["C", 0.9992, 0.3338, 0.0144], ["Si", 0.1657, 0.6664, 0.0563], ["Si", 0.3324, 0.9996, 0.0559], ["Si", 0.1666, 0.1667, 0.0558], ["Si", 0.3327, 0.4996, 0.0561], ["Si", 0.4996, 0.8329, 0.0565], ["Si", 0.5002, 0.3335, 0.0564], ["Si", 0.6674, 0.6665, 0.0562], ["Si", 0.8336, 0.9996, 0.0562], ["Si", 0.6669, 0.1673, 0.0563], ["Si", 0.8337, 0.5001, 0.0561], ["Si", 0.0, 0.8328, 0.0561], ["Si", 0.9999, 0.3337, 0.0564], ["C", 0.1667, 0.5, 0.0704], ["C", 0.3333, 0.8333, 0.0704], ["C", 0.1667, 1.0, 0.0704], ["C", 0.3333, 0.3333, 0.0704], ["C", 0.5, 0.6667, 0.0704], ["C", 0.5, 0.1667, 0.0704], ["C", 0.6667, 0.5, 0.0704], ["C", 0.8333, 0.8333, 0.0704], ["C", 0.6667, 1.0, 0.0704], ["C", 0.8333, 0.3333, 0.0704], ["C", 0.0, 0.6667, 0.0704], ["C", 0.0, 0.1667, 0.0704], ["Si", 0.1667, 0.5, 0.1128], ["Si", 0.3333, 0.8333, 0.1128], ["Si", 0.1667, 1.0, 0.1128], ["Si", 0.3333, 0.3333, 0.1128], ["Si", 0.5, 0.6667, 0.1128], ["Si", 0.5, 0.1667, 0.1128], ["Si", 0.6667, 0.5, 0.1128], ["Si", 0.8333, 0.8333, 0.1128], ["Si", 0.6667, 1.0, 0.1128], ["Si", 0.8333, 0.3333, 0.1128], ["Si", 0.0, 0.6667, 0.1128], ["Si", 0.0, 0.1667, 0.1128], ["C", 0.1667, 0.6667, 0.127], ["C", 0.3333, 0.0, 0.127], ["C", 0.1667, 0.1667, 0.127], ["C", 0.3333, 0.5, 0.127], ["C", 0.5, 0.8333, 0.127], ["C", 0.5, 0.3333, 0.127], ["C", 0.6667, 0.6667, 0.127], ["C", 0.8333, 0.0, 0.127], ["C", 0.6667, 0.1667, 0.127], ["C", 0.8333, 0.5, 0.127], ["C", 0.0, 0.8333, 0.127], ["C", 0.0, 0.3333, 0.127], ["Si", 0.1667, 0.6667, 0.1693], ["Si", 0.3333, 0.0, 0.1693], ["Si", 0.1667, 0.1667, 0.1693], ["Si", 0.3333, 0.5, 0.1693], ["Si", 0.5, 0.8333, 0.1693], ["Si", 0.5, 0.3333, 0.1693], ["Si", 0.6667, 0.6667, 0.1693], ["Si", 0.8333, 0.0, 0.1693], ["Si", 0.6667, 0.1667, 0.1693], ["Si", 0.8333, 0.5, 0.1693], ["Si", 0.0, 0.8333, 0.1693], ["Si", 0.0, 0.3333, 0.1693], ["C", 1.0, 0.5, 0.1833], ["C", 0.1667, 0.8333, 0.1833], ["C", 0.0, 0.0, 0.1833], ["C", 0.1667, 0.3333, 0.1833], ["C", 0.3333, 0.6667, 0.1833], ["C", 0.3333, 0.1667, 0.1833], ["C", 0.5, 0.5, 0.1833], ["C", 0.6667, 0.8333, 0.1833], ["C", 0.5, 1.0, 0.1833], ["C", 0.6667, 0.3333, 0.1833], ["C", 0.8333, 0.6667, 0.1833], ["C", 0.8333, 0.1667, 0.1833], ["Si", 1.0, 0.5, 0.2257], ["Si", 0.1667, 0.8333, 0.2257], ["Si", 0.0, 0.0, 0.2257], ["Si", 0.1667, 0.3333, 0.2257], ["Si", 0.3333, 0.6667, 0.2257], ["Si", 0.3333, 0.1667, 0.2257], ["Si", 0.5, 0.5, 0.2257], ["Si", 0.6667, 0.8333, 0.2257], ["Si", 0.5, 1.0, 0.2257], ["Si", 0.6667, 0.3333, 0.2257], ["Si", 0.8333, 0.6667, 0.2257], ["Si", 0.8333, 0.1667, 0.2257], ["C", 0.1667, 0.6667, 0.2398], ["C", 0.3333, 0.0, 0.2398], ["C", 0.1667, 0.1667, 0.2398], ["C", 0.3333, 0.5, 0.2398], ["C", 0.5, 0.8333, 0.2398], ["C", 0.5, 0.3333, 0.2398], ["C", 0.6667, 0.6667, 0.2398], ["C", 0.8333, 0.0, 0.2398], ["C", 0.6667, 0.1667, 0.2398], ["C", 0.8333, 0.5, 0.2398], ["C", 0.0, 0.8333, 0.2398], ["C", 0.0, 0.3333, 0.2398], ["H", 0.1667, 0.6667, 0.2638], ["H", 0.3333, 0.0, 0.2638], ["H", 0.1667, 0.1667, 0.2638], ["H", 0.3333, 0.5, 0.2638], ["H", 0.5, 0.8333, 0.2638], ["H", 0.5, 0.3333, 0.2638], ["H", 0.6667, 0.6667, 0.2638], ["H", 0.8333, 0.0, 0.2638], ["H", 0.6667, 0.1667, 0.2638], ["H", 0.8333, 0.5, 0.2638], ["H", 0.0, 0.8333, 0.2638], ["H", 0.0, 0.3333, 0.2638], ["O", 0.4935, 0.0483, 0.8601], ["O", 0.017, 0.6639, 0.9129], ["O", 0.5254, 0.2012, 0.9125], ["O", 0.9548, 0.4565, 0.8519], ["Ti", 0.3031, 0.4793, 0.8897], ["O", 0.8449, 0.6646, 0.962], ["Ti", 0.8044, 0.634, 0.7793], ["Zr", 0.8774, 0.9631, 0.7453], ["O", 0.2957, 0.6498, 0.6508], ["O", 0.645, 0.5466, 0.757], ["O", 0.806, 0.1478, 0.8403], ["Ti", 0.9956, 0.1504, 0.6742], ["O", 0.85, 0.8575, 0.705], ["O", 0.9978, 0.0115, 0.6511], ["O", 0.0605, 0.1068, 0.7624], ["Zr", 0.6977, 0.2204, 0.8789], ["Ti", 0.5612, 0.8771, 0.7818], ["O", 0.269, 0.9804, 0.7358], ["O", 0.6723, 0.2815, 0.8306], ["Zr", 0.7395, 0.1916, 0.7347], ["O", 0.6171, 0.0106, 0.9027], ["Ti", 0.0782, 0.12, 0.8835], ["O", 0.3955, 0.4305, 0.7107], ["O", 0.375, 0.6036, 0.8537], ["O", 0.2367, 0.7496, 0.8585], ["O", 0.3728, 0.102, 0.8016], ["Ti", 0.475, 0.3356, 0.9361], ["O", 0.5567, 0.059, 0.7755], ["O", 0.3719, 0.2736, 0.7556], ["O", 0.2114, 0.4671, 0.7471], ["Ti", 0.4132, 0.1225, 0.7616], ["O", 0.3132, 0.6684, 0.9638], ["O", 0.4527, 0.6583, 0.7943], ["O", 0.6564, 0.822, 0.9641], ["Zr", 0.9098, 0.3526, 0.8112], ["O", 0.5557, 0.7252, 0.7017], ["O", 0.1714, 0.1873, 0.6975], ["O", 0.6916, 0.535, 0.6993], ["O", 0.4582, 0.246, 0.6966], ["Ti", 0.7123, 0.7236, 0.6819], ["O", 0.186, 0.8448, 0.6509], ["O", 0.3332, 0.8378, 0.9129], ["O", 0.3553, 0.1903, 0.9629], ["O", 0.549, 0.489, 0.8461], ["O", 0.9472, 0.7952, 0.7565], ["Ti", 0.5339, 0.6357, 0.8312], ["Ti", 0.5015, 0.8456, 0.7162], ["O", 0.9656, 0.0125, 0.8508], ["Ti", 0.1066, 0.7869, 0.7379], ["O", 0.9775, 0.1608, 0.9098], ["Ti", 0.3503, 0.3224, 0.6758], ["Ti", 0.4838, 0.0195, 0.9258], ["O", 0.8423, 0.172, 0.9642], ["O", 0.7619, 0.9285, 0.792], ["O", 0.9222, 0.1452, 0.7148], ["O", 0.4132, 0.7802, 0.7526], ["Zr", 0.4428, 0.8215, 0.8715], ["O", 0.6441, 0.8188, 0.8522], ["Ti", 0.0528, 0.6366, 0.8704], ["Ti", 0.1712, 0.691, 0.6723], ["O", 0.8332, 0.8061, 0.9147], ["Zr", 0.1961, 0.2763, 0.7384], ["O", 0.6781, 0.9537, 0.7417], ["Ti", 0.2527, 0.5942, 0.776], ["Ti", 0.0024, 0.862, 0.9329], ["O", 0.479, 0.4753, 0.6508], ["Ti", 0.8009, 0.9754, 0.8337], ["Zr", 0.8165, 0.4869, 0.9305], ["O", 0.6846, 0.8224, 0.6506], ["O", 0.8474, 0.3197, 0.9148], ["O", 0.5044, 0.5037, 0.9639], ["O", 0.195, 0.3051, 0.8694], ["O", 0.5077, 0.0044, 0.9645], ["O", 0.1404, 0.3307, 0.9626], ["O", 0.3288, 0.1552, 0.6498], ["O", 0.4773, 0.6808, 0.904], ["O", 0.1529, 0.8135, 0.9613], ["Ti", 0.981, 0.2855, 0.9382], ["O", 0.3606, 0.3772, 0.9142], ["O", 0.8633, 0.1719, 0.6514], ["O", 0.003, 0.9788, 0.963], ["O", 0.5548, 0.0461, 0.7081], ["O", 0.3194, 0.8143, 0.6983], ["O", 0.8458, 0.5058, 0.7982], ["O", 0.8215, 0.3629, 0.7056], ["O", 0.856, 0.2492, 0.7715], ["Zr", 0.7508, 0.5126, 0.8421], ["O", 0.5985, 0.272, 0.7459], ["O", 0.1236, 0.001, 0.9056], ["O", 0.8213, 0.6586, 0.6522], ["O", 0.1224, 0.4742, 0.8026], ["O", 0.4993, 0.8997, 0.8193], ["O", 0.6421, 0.5061, 0.9202], ["O", 0.4955, 0.0106, 0.6498], ["O", 0.1665, 0.3147, 0.6519], ["O", 0.1728, 0.5229, 0.9089], ["O", 0.9359, 0.6916, 0.8545], ["Ti", 0.5463, 0.4058, 0.7281], ["O", 0.7384, 0.4246, 0.8826], ["Zr", 0.3904, 0.0376, 0.6824], ["Zr", 0.6297, 0.6865, 0.9316], ["Ti", 0.8164, 0.4823, 0.6783], ["O", 0.0013, 0.4976, 0.9613], ["O", 0.0345, 0.6722, 0.7034], ["O", 0.9974, 0.5275, 0.6517], ["O", 0.669, 0.351, 0.9631], ["Ti", 0.1928, 0.6762, 0.9366], ["Ti", 0.5192, 0.0914, 0.8198], ["O", 0.6915, 0.3518, 0.6509], ["O", 0.7372, 0.6757, 0.8119], ["O", 0.144, 0.6885, 0.7638]]}, "definitions": "The barrier for holes is the channel's valence edge less the insulator's, and that for electrons is the insulator's conduction edge less the channel's. By our own rule, the glass's valence edge passes over one filled level for every 20 anions, which in oxides usually puts it 0.2 to 0.7 eV under the highest, and with nitrogen can put it further. Its conduction edge passes over up to as many empty levels that are spread over fewer than ten atoms.", "run_times": ["r²SCAN and HSE06 on the channel's crystal (8 atoms): 8 s on 16 vCPUs (Intel Xeon).", "melt, quench and vibrations of the glass with PET-MAD, 6 runs (102 atoms): 931 to 2,815 s each on 4 vCPUs (AMD EPYC, Intel Xeon).", "r²SCAN relaxation of the glass in the DFT code, 6 runs (102 atoms): 165 to 732 s each on 16 vCPUs (AMD EPYC, Intel Xeon).", "levels of the glass in the DFT code, once with HSE06 and twice with dielectric-dependent PBE0, 6 runs (102 atoms): 257 to 531 s each on 16 vCPUs (AMD EPYC, Intel Xeon).", "melt and quench of the insulator on the channel with PET-MAD, 10 runs (279 atoms): 669 to 2,172 s each on 16 vCPUs (AMD EPYC, Intel Xeon).", "r²SCAN relaxation of the stack in the DFT code, 10 runs (375 atoms): 197 to 633 s each on 16 vCPUs (AMD EPYC, Intel Xeon)."]}